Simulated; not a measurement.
{"step": "CH3CH(CH3)OH* → CH3CH(CH3)O* + H*", "covered_by": "hfac*, 3 in the cell, or 1.9 a nm²", "abbreviations": {"hfac": "hexafluoroacetylacetonate, C5HO2F6"}, "face": "Ir(111)", "about": "Part of a network of reactions for the thermal atomic layer deposition of Ir on itself. The slab was cut from the crystal at rev-vdW-DF2's lattice (a = 3.859 Å), and is 11.1 Å thick, with its lowest 67% of atoms held. In rev-vdW-DF2's tests of this slab with Cl, CO and an adatom, a finer k-mesh than the energies' moved an energy of adsorption by up to 0.02 eV (1.0%), a wider cell (where the site was the same) by 0.05 eV (2.3%), and more held layers by 0.06 eV (2.9%), where the percentages are of those energies' mean size.", "method": "Plane-wave PAW DFT in our DFT code. rev-vdW-DF2 made the structures and vibrations, from starts that learned potentials proposed, and r²SCAN+rVV10, optB88-vdW and RPBE are single points on those structures. optB88-vdW is close kin to rev-vdW-DF2, so their agreement shows little. RPBE has no dispersion, so it binds large fragments too weakly, to the slab and to each other. A star marks what is adsorbed. Energies are electronic, with no zero-point energy unless they say so. PET-MAD ran with D3 dispersion. The slab is Ir150, with its lowest 100 atoms held, in a cell of 1.61 nm² by 30 Å, with a dipole correction. Its k-mesh is 2×2 shifted for structures and 3×3 shifted for energies, which are extrapolated from a Gaussian smearing of 0.2 eV. Each energy had a search for lower electronic states. rev-vdW-DF2's also tested for a magnet, and the other methods have spin only where it found one. In a bond or a structure the slab's atoms are marked (s) and the layer's (l), and z is from the slab's highest atom under the layer alone. Atoms count as bonded within 1.22 times the sum of their covalent radii plus 0.1 Å, and hollows of different stacking aren't told apart. Wavenumbers are with the slab held still, so by the reduced mass the stretch of a bond to one of its atoms is too low, by up to about half where that atom is much the lighter. The layer is held still too, so the stretch of a heavy atom's bond to one of its light atoms can be several times too low. The layer's copies are spectators, and whatever the equation names is added to them. Every structure has that same count, which stay whole on the slab but are arranged anew, and its energy is taken against the layer alone, as its own search arranged it, which needn't be the lowest way. What is added can squeeze the spectators into the rest of a small cell, which can cost more than on a wide face at this coverage. Only a metal atom that is added, bare or in a complex, may bond to spectators, and not if one of its ligands is their like. Any other bond to one counts as another species, and so as another step. Whether such a layer would form, or last at a process's temperature, isn't tested here. Each reactant and product is at its lowest found, in a cell of its own with the whole layer.", "the_layer_alone_in_rev-vdW-DF2": {"copies_by_their_bonds": {"C to 1 Ir (×2); O to 1 Ir (×2)": 3}}, "search": "The learned potential PET-MAD began 18 scans and 40 guesses with the bonds half made, tried tops in 64 further arrangements of the spectators, and refined the lowest. DFT tried 3 of its lowest paths, and a lower one may exist. Moves between sites, of the spectators too, are taken to be faster than the step.", "known_errors": ["Against 15 barriers of small molecules on Ru, Rh, Ir and NiAl, derived from measurements (three are those of functionals that match molecular beams, one of them RPBE), the mean absolute error was 0.41 eV (46% of the mean size) in rev-vdW-DF2, 0.50 (55%) in r²SCAN+rVV10, 0.35 (39%) in optB88-vdW and 0.16 (18%) in RPBE. On average rev-vdW-DF2 put the 7 from the gas 0.56 eV (77%) too low, the 5 splittings on the surface 0.29 eV (31%) too low and the 3 recombinations 0.28 eV (22%) too high. In rev-vdW-DF2, 29 differences between them of over 0.2 eV (0.87 on average) were 58% off, and 86% had the right sign. So rev-vdW-DF2 missed our pass mark (0.2 eV and 25%, with differences under 50% off and 85% right in sign). RPBE met it. Trends between faces are barely tested. No measured case had a halogen, a precursor or a large ligand, or was on Mo or a silicide.", "That check is of clean faces. Among spectators only two values were checked, water's binding among O on Ru and CO's barrier to burning among O on Rh (with 0.44 of a layer, against the measured 0.5), and the mean absolute error was 0.18 eV (20% of the mean size) in rev-vdW-DF2, 0.33 (37%) in r²SCAN+rVV10, 0.18 (21%) in optB88-vdW and 0.27 (30%) in RPBE. These are too few for a pass.", "A lower arrangement may exist. A fragment that is no step's reactant has seldom had such a start.", "Of 161 random states and tops on covered faces, a search twice as long from another seed found one lower by over 0.1 eV for 29 (18%), by 1.12 eV at most, and only a higher one for 25. It found one for 1 of the 2 that had none.", "In 14 random cases with no spin in the narrower cells, VASP's r²SCAN+rVV10 gave the saddles' heights over their two ends within 0.008 eV of this program's on average (1.0% of their mean size), and 0.04 eV at worst."], "outcome": "The top is a saddle that was converged on DFT's forces, with a negative curvature along its mode. DFT relaxations from its two sides gave the structures before and after it. Those could stop at 0.05 eV/Å, so either may be a shelf and no true minimum.", "top_above_the_reactants_eV": {"clean": {"rev-vdW-DF2": 0.71, "r²SCAN+rVV10": 0.75, "optB88-vdW": 0.75, "RPBE": 0.9}}, "top_above_the_free_molecule_eV": {"covered": {"rev-vdW-DF2": -0.13, "r²SCAN+rVV10": -0.34, "optB88-vdW": -0.27, "RPBE": 1.32, "range": "1.66 eV, 322% of their mean size (0.21 eV without RPBE)", "signs": "differ, but only by RPBE's"}, "clean": {"rev-vdW-DF2": -0.16, "r²SCAN+rVV10": -0.34, "optB88-vdW": -0.16, "RPBE": 0.93}}, "rise_of_the_top_from_the_clean_face_eV": {"rev-vdW-DF2": 0.03, "r²SCAN+rVV10": -0.01, "optB88-vdW": -0.1, "RPBE": 0.38, "range": "0.48 eV, 369% of their mean size (0.13 eV without RPBE)", "signs": "differ, but only by RPBE's"}, "rates": {"about": "By transition-state theory, at kT/h over the highest in free energy of the top and the two sides, with no tunnelling, diffusion or count of equivalent paths. Where two fragments meet, a constant is per site, and is to be multiplied by both coverages. The adsorbate's atoms vibrate harmonically on a rigid slab, with imaginary modes and those under 50 cm⁻¹ raised to that, which understates the entropy of what is loosely bound. They leave out the layer's own vibrations and the entropy of its arrangements. The products apart have no energy here, so no rise to them is counted.", "°C": [200, 300, 400], "from_the_gas": {"about": "Of an ideal gas that is trapped at every collision, and then either leaves or takes this step, on 15 sites a nm². It assumes a free way to where the path begins, which may be a ready hole in the layer, so the real chance may be orders of magnitude lower.", "collisions_per_site_and_s_at_10_Pa": [10000.0, 9500.0, 8700.0], "log10_chance_per_collision_if_the_way_in_is_free": {"rev-vdW-DF2": [-2.0, -2.4, -2.6], "r²SCAN+rVV10": [-0.2, -0.6, -1.1], "optB88-vdW": [-0.6, -1.2, -1.6], "RPBE": [-17.4, -15.1, -13.4], "range": [17.2, 14.5, 12.3], "range_without_RPBE": [1.8, 1.8, 1.5]}}}, "in_rev-vdW-DF2": {"apart": {"CH3CH(CH3)OH*": "O to 1 Ir", "H*": "H to 1 Ir"}, "along_the_path": {"before": {"eV_against_the_top_on_the_structures_mesh": -0.88, "parting_O11–H12_Å": 0.98, "bonded": "O to 1 Ir"}, "top": {"eV_against_the_top_on_the_structures_mesh": 0.0, "parting_O11–H12_Å": 1.49, "bonded": "O to 1 Ir; H to 1 Ir"}, "after": {"eV_against_the_top_on_the_structures_mesh": -0.45, "parting_O11–H12_Å": 2.86, "bonded": "O to 1 Ir; H to 1 Ir"}}, "at_the_top": {"bonds_to_the_slab_Å": {"O11–Ir(s)": [2.07], "H12–Ir(s)": [1.73]}, "own_bonds_Å": {"C1–C5": 1.51, "C5–C7": 1.52, "C5–O11": 1.44}, "bader_charge_e": -0.1, "bader_charges_e": {"C1": 0.02, "C5": 0.46, "C7": 0.03, "O11": -0.9}, "work_function_eV": {"the_layer_alone": 6.14, "with_it": 5.77}, "wavenumbers_cm-1": "881i 59 95 113 181 219 225 239 285 401 458 553 687 809 884 897 923 1066 1111 1131 1186 1269 1300 1336 1359 1386 1405 1430 1442 2728 2786 2952 2969 3016 3023 3045", "to_the_nearest_spectators_Å": ["H6–F(l) 2.46", "H8–F(l) 2.52", "C1–F(l) 3.08"]}}, "notes": ["Some of the clean face's values are from a cell of another width.", "In RPBE the reactant lies above the free molecule at this structure, so barriers and rates from that state mean little there."], "doubts": ["The barrier to getting through the layer from the gas has no estimate here, and may be what limits this step."], "run_times": ["a search for a fragment's layers with the learned potential PET-MAD (234 atoms): 5,997 s on 16 vCPUs (AMD EPYC).", "anneals by molecular dynamics, and relaxations with a learned potential, and not DFT (192 atoms): 169 s on one shared H100.", "relaxations with a learned potential, and not DFT (192 atoms): 3 s on one shared H100.", "rev-vdW-DF2 relaxation of a slab in our DFT code, 4 runs (192 atoms): 476 to 725 s each on 16 vCPUs (AMD EPYC).", "a run of our DFT code that needed more memory, 2 runs (192 atoms): 425 to 481 s each on 16 vCPUs (AMD EPYC).", "a run of our DFT code that needed more memory (192 atoms): 1,212 s on 32 vCPUs (AMD EPYC).", "rev-vdW-DF2 single point on a slab in our DFT code, with a search for lower electronic states (192 atoms): 1,584 s on 60 vCPUs (Intel Xeon).", "a search for a fragment's poses with the learned potential PET-MAD (162 atoms): 1,286 s on 16 vCPUs (Intel Xeon).", "a search for a step's saddles with the learned potential PET-MAD, 2 runs (162 to 204 atoms): 855 to 2,793 s each on 16 vCPUs (AMD EPYC, Intel Xeon).", "a search for a fragment's poses among spectators with the learned potential PET-MAD (204 atoms): 1,410 s on 16 vCPUs (AMD EPYC).", "rev-vdW-DF2 search for a saddle and its ends in our DFT code, with the learned potential PET-MAD choosing the steps (204 atoms): 3,185 s on 16 vCPUs (AMD EPYC).", "rev-vdW-DF2 single point on a slab in our DFT code, with a search for lower electronic states, 2 runs (192 to 204 atoms): 1,171 to 2,088 s each on 32 vCPUs (AMD EPYC, Intel Xeon).", "r²SCAN+rVV10 single point on a slab in our DFT code, with a search for lower electronic states (192 atoms): 1,039 s on 16 vCPUs (AMD EPYC).", "optB88-vdW single point on a slab in our DFT code, with a search for lower electronic states (192 atoms): 357 s on 16 vCPUs (AMD EPYC).", "RPBE single point on a slab in our DFT code, with a search for lower electronic states (192 atoms): 304 s on 16 vCPUs (AMD EPYC).", "rev-vdW-DF2 single point on a slab in our DFT code, with a search for lower electronic states (192 atoms): 203 s on 16 vCPUs (AMD EPYC).", "r²SCAN+rVV10 single point on a slab in our DFT code, with a search for lower electronic states (204 atoms): 449 s on 32 vCPUs (AMD EPYC).", "optB88-vdW single point on a slab in our DFT code, with a search for lower electronic states (204 atoms): 281 s on 32 vCPUs (Intel Xeon).", "RPBE single point on a slab in our DFT code, with a search for lower electronic states (204 atoms): 123 s on 32 vCPUs (AMD EPYC).", "rev-vdW-DF2 force constants of an adsorbate by finite differences in our DFT code, 2 runs (204 atoms): 2,247 to 4,333 s each on 16 vCPUs (AMD EPYC, Intel Xeon)."]}